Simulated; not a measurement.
{"formula": "Sr6FeIr2O12", "space_group": "C2/m", "property": "magnetic moments under pressure", "method": {"name": "r²SCAN+U (U = 2.5 eV on Fe), from cells of slightly less and more volume with the shape and atoms relaxed, at 0 K", "program": "dft", "known_error": "In our tests of r²SCAN on three strongly magnetic metals, the net moment's fall with pressure was within 12% of the measured one in two of them, but three times too small in YFe₂, and in 29 crystals whose d ln m/d ln V was 1 or more, another meta-GGA found no magnetic order in half, and typically differed by a factor of two in the rest."}, "notes": ["The values leave out spin–orbit coupling.", "The remaining notes are on the crystal's structure and ground state.", "The magnetic orders were compared without spin–orbit coupling, which is strong on Ir, and can change which is lowest.", "r²SCAN+U can choose the wrong magnetic order, or give one to a crystal that really has none."], "caution": "The crystal's structure or ground state is in some doubt; see the notes after the results.", "structure": {"cell": {"a": 16.605, "b": 5.529, "c": 6.891, "beta": 113.67}, "sites": [["Sr", "4i", 0.1141, 0, 0.7074], ["Sr", "4i", 0.2112, 0, 0.2919], ["Sr", "4i", 0.452, 0, 0.7115], ["Fe", "2a", 0, 0, 0], ["Ir", "4i", 0.3326, 0, 1], ["O", "4e", 0.25, 0.25, 0], ["O", "4i", 0.0538, 0, 0.3226], ["O", "4i", 0.2807, 0, 0.6768], ["O", "4i", 0.3884, 0, 0.3221], ["O", "8j", 0.0846, 0.2533, 0.0006]], "relaxed_in": "r²SCAN+U (U = 2.5 eV on Fe)", "starting_structure": "a guess, made by putting other elements into another crystal's structure, and relaxing or resizing it with learned potentials"}, "values": {"log_moment_slope_with_log_volume": 0.03, "hydrostatic_bulk_modulus_GPa": 139}, "ground_state": {"method": "r²SCAN+U", "program": "dft", "energy_above_hull_meV_per_atom": 0, "magnetic_order": "ferromagnetic", "kind_of_order_is_decided_in_this_method": false}, "notes_on_the_results": {"notes": ["With 2% less and more volume (steps of 0.02 in ln V), and the shape and atoms relaxed, in the same magnetic order, the pressure changes by +2.92 and −2.64 GPa, which is a bulk modulus of 139 GPa. Each 1% of volume changes a by 0.33%, b by 0.33% and c by 0.34%, and the angles too.", "The integral of the spin density's size, which is 0.39 μB per atom, changes by −0.05% when squeezed and by +0.05% when stretched, so d ln m/d ln V is 0.03. The net moment doesn't change.", "The remaining notes are on the crystal's structure and ground state.", "The magnetic order is undecided, since the lowest states are too close to rank with confidence.", "The crystal comes out as a metal with its U, which suits insulators: a U favours moments, and an order of charges or orbitals that would open a gap can be missed.", "Spin–orbit coupling takes the ground state's density of states at the Fermi level from 0.07 to 0.20 per eV per atom."]}, "run_times": {"this_property": ["r²SCAN+U relaxation in a fixed cell, 7 runs (21 atoms, 315 k-points, spin-polarised): from 69 s (2 steps) to 1.7 min (4 steps) on 16 vCPUs (AMD EPYC), summing to 9.3 min."]}}